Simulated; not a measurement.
{"formula": "Ag9Zn2Sn", "space_group": "P4/mmm", "property": "optical response and colour of a metal", "method": {"name": "r²SCAN", "program": "dft", "known_error": "In our tests on 21 metals, its reflectance near 633 nm missed the measured one by 4 percentage points in the median, but by 19 to 28 in copper, TiN and AuAl₂, and in an earlier test by 38 in VN."}, "notes": ["The spectrum is that of independent particles, without local fields or spin–orbit coupling. The free electrons' damping isn't calculated, but taken as 0.1 eV. The transitions between bands are smeared by 0.1 eV, and their lifetimes, which would smooth peaks and dips, are left out.", "A reflectance is a flat surface's at normal incidence, and the colour is that of its mirror reflection in daylight. They and ε are means over polarisations. The film is free-standing and has that mean ε, and the sunlight is AM1.5G. The sphere is far smaller than the wavelength, and a value for a range is a mean over photon energy.", "r²SCAN puts the filled d bands of Ag too high, so any transitions from them begin too low, in a true metal by some tenths of an eV.", "The lowest plasmon is taken as the first energy at which ε₁ rises through zero with an ε₂ under 2, or under 5 if that zero is sharp.", "The remaining notes are on the crystal's structure and ground state.", "r²SCAN puts grey tin, the reference for Sn, about 0.1 eV per atom too far below white tin, the metal (against the real difference in Mehl et al., arXiv:2010.07168). So a metal's formation energy can be about 0.1 eV too high for each Sn atom, as our fit to measured intermetallics also finds, with a wide scatter. That changes its energy above the hull only where elemental Sn is a competing phase."], "values": {"unscreened_plasma_energy_of_free_electrons_eV": 6.79, "least_unscreened_plasma_energy_over_polarisations_eV": 5.46, "polarisation_of_plasmon_and_onset": "across c", "lowest_plasmon_eV": null, "interband_onset_eV": null, "reflectance_percent": {"450 nm": 69, "550 nm": 85, "633 nm": 88, "650 nm": 88}, "permittivity_at_633_nm": {"ε1": -21, "ε2": 6.9}, "interband_ε2": {"0.5 eV": 105, "0.75 eV": 46, "1 eV": 33, "1.25 eV": 21, "1.5 eV": 15, "2 eV": 5.9, "3 eV": 5.4, "5 eV": 4.1}, "plasmonic_quality_−ε1/ε2_at_633_nm": 3.0, "colour_CIELAB": {"L*": 94, "a*": -3, "b*": 12, "C*": 12}, "sunlight_absorbed_by_an_opaque_piece_percent": 16, "daylight_through_a_10_nm_film_percent": 40, "width_of_hyperbolic_range_eV": 0.0, "absorption_of_a_small_sphere_in_water_um2_per_um3": {"400 to 700 nm": 25, "700 to 1350 nm": 1.6}, "mean_interband_ε2_from_800_to_2500_nm": 36}, "structure": {"cell": {"a": 4.161, "c": 11.964}, "sites": [["Ag", "1a", 0, 0, 0], ["Ag", "2e", 0, 0.5, 0.5], ["Ag", "2g", 0, 0, 0.3397], ["Ag", "4i", 0, 0.5, 0.1786], ["Zn", "2h", 0.5, 0.5, 0.3393], ["Sn", "1c", 0.5, 0.5, 0]], "relaxed_in": "r²SCAN", "starting_structure": "a calculated one from the Alexandria database"}, "ground_state": {"method": "r²SCAN", "program": "dft", "energy_above_hull_meV_per_atom": 30, "magnetic_order": "none"}, "notes_on_the_results": {"notes": ["The free electrons' plasma energy is 6.79 eV (7.4 across c and 5.5 along c). The plasmon is given for light polarised across c, where the crystal conducts best. That polarisation's ε₁ first rises through zero at 7.64 eV, but with an ε₂ of 2.3 that is too damped to count as a plasmon. With such a loss a zero counts only if its width is under a fifth of its energy, and this one's width is more than that energy. That polarisation has no plasmon up to 23 eV.", "Up to 8 eV, the mean ε₂ of the transitions between bands has a local peak of 6.1 at 3.2 eV. For light polarised across c, the ε₂ of the transitions between bands is already over 1 at 0.3 eV, the lowest energy that is looked at, so no onset is given.", "The absorption of a small sphere of it in water has no strong, clear peak between 0.5 and 5 eV, but rises to 104 μm² per μm³ by 5 eV. The sphere's plasmon needs ε₁ near −3.5 and a small ε₂.", "From 7.24 eV to 7.63 eV, ε₁ is negative for one polarisation and positive for another. But to count as hyperbolic it has to be larger in size than ε₂ in both, and no such range is 0.05 eV wide. Within that stretch it comes nearest at 7.52 eV, where ε is −0.07 + 2.3i across c and 0.07 + 2.4i along c."]}, "run_times": {"this_property": ["r²SCAN single point with independent-particle optics (12 atoms, 288 k-points, 171 bands, k·p interpolation between the k-points): 1.8 min on 4 vCPUs (AMD EPYC)."]}}